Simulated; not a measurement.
{"formula": "Zr3Cu", "space_group": "P4/mmm", "property": "lattice thermal conductivity", "of": {"temperature_K": 300}, "method": {"name": "the phonons' Boltzmann equation with three-phonon, four-phonon and isotope scattering but none by electrons, and wave-like tunnelling between branches, on forces from r²SCAN", "program": "The DFT code, phono3py 4.13 and FourPhonon 1.3, with our own scripts for the force constants", "known_error": "In our test on six metals, against the lattice's part in published calculations that have the electrons' scattering, three came within 15% and three were about 2 to 4 times too high, and four carbides and nitrides that we checked for their high values were 4 to 9 times too high."}, "notes": ["Its metals are perfectly ordered here, and a real alloy of them may not be. The conductivity is the ordered model's. Scattering by disorder is left out, so the disordered alloy's may be several times lower, above all where it mixes unlike masses.", "The conductivity is a mean over directions, for the perfect lattice as it is at 0 K, whether or not that survives to this temperature.", "The force constants were fitted to the forces in 96 randomly displaced supercells, without the long-range forces of Born charges, which need a gap.", "In r²SCAN the crystal has no gap, or one of under 0.1 eV. Heat that electrons carry, which is most of a good metal's, is left out, and so is their scattering of phonons. In our test, InAs, InSb and black phosphorus, whose calculated gaps are under 0.1 eV, came within 13% of their measured conductivities. Cu, TiC and θ-TaN came within 15% of the lattice's part in published calculations that have that scattering, but W was 4 times as high. Al was about 2 to 3.5 times as high as published even without it.", "The strongest bonds set the cubic forces' share, which says little of a loosely held atom.", "The carriers' medians are weighted by the heat that each mode carries, and that of the free path needn't be the product of the other two. These medians follow whichever modes still carry the heat, so more scattering can raise them.", "Branches are counted from the lowest at each wavevector.", "The phonons' mesh has 3,969 wavevectors, and a listed mode's share of the heat is that of all its equivalent wavevectors together. The modes nearest Γ also stand for the longer waves that the mesh misses, so their shares, and those of the lowest frequencies, depend on the mesh.", "Tunnelling between branches is in the conductivity, and is left out of the shares of the heat and of the medians. Tunnelling isn't calculated again for any figure in grains, with one isotope or without four-phonon scattering.", "The grains' walls are taken to scatter every phonon.", "The heat capacity and the diffusivity too are the vibrations' alone.", "The supercells' electrons are smeared by 0.2 eV, which weakens any anomaly that comes from the Fermi surface.", "Wavevectors q are in the reciprocal axes of the conventional cell."], "caution": "Some of these results are doubtful; see the notes after them.", "structure": {"cell": {"a": 3.191, "c": 7.957}, "sites": [["Zr", "1a", 0, 0, 0], ["Zr", "2h", 0.5, 0.5, 0.281], ["Cu", "1b", 0, 0, 0.5]], "relaxed_in": "r²SCAN", "starting_structure": "a calculated one from the Alexandria database"}, "values": {"conductivity_W_per_m_K": 3.3, "conductivity_by_axis_W_per_m_K": {"a": 3.7, "b": 3.7, "c": 2.7}, "isotopically_pure_conductivity_W_per_m_K": 3.4, "conductivity_in_100_nm_grains_W_per_m_K": 2.8, "lattice_thermal_diffusivity_mm2_per_s": 1.7, "isochoric_heat_capacity_MJ_per_m3_K": 1.97, "heat_carriers": {"median_free_path_nm": 4.9, "median_speed_km_per_s": 2.4, "median_lifetime_ps": 2.1, "percent_of_heat_capacity_that_carries_half_the_heat": 6.3}, "frequency_below_which_heat_is_carried_cm-1": {"50%": 78, "90%": 157}, "percent_of_heat_by_frequency_cm-1": {"0 to 20": 9, "20 to 40": 15, "40 to 60": 13, "60 to 80": 14, "80 to 100": 12, "100 to 120": 10, "120 to 140": 9, "140 to 160": 8, "160 to 180": 6, "over 180": 3}, "percent_of_heat_by_branch": {"1": 13, "2": 14, "3": 27, "4": 9, "5": 9, "6": 8, "7 to 12": 20}, "modes_that_carry_the_most_heat": [{"branch": 3, "at": "q = (1/21, 0, 0)", "equivalent_wavevectors": 4, "frequency_cm-1": 24, "speed_km_per_s": 4.7, "lifetime_ps": 67, "percent_of_heat": 4.9}, {"branch": 3, "at": "q = (0, 0, 1/9)", "equivalent_wavevectors": 2, "frequency_cm-1": 20, "speed_km_per_s": 4.2, "lifetime_ps": 120, "percent_of_heat": 3.0}, {"branch": 3, "at": "q = (1/21, 1/21, 0)", "equivalent_wavevectors": 4, "frequency_cm-1": 33, "speed_km_per_s": 4.6, "lifetime_ps": 23, "percent_of_heat": 1.3}, {"branch": 1, "at": "q = (1/21, 0, 1/9)", "equivalent_wavevectors": 8, "frequency_cm-1": 13, "speed_km_per_s": 1.9, "lifetime_ps": 62, "percent_of_heat": 1.3}, {"branch": 3, "at": "q = (1/21, 0, 1/9)", "equivalent_wavevectors": 8, "frequency_cm-1": 34, "speed_km_per_s": 5.0, "lifetime_ps": 8.2, "percent_of_heat": 1.1}, {"branch": 3, "at": "q = (2/21, 1/21, 0)", "equivalent_wavevectors": 8, "frequency_cm-1": 52, "speed_km_per_s": 4.4, "lifetime_ps": 12, "percent_of_heat": 1.0}, {"branch": 3, "at": "q = (2/21, 1/21, 1/9)", "equivalent_wavevectors": 16, "frequency_cm-1": 58, "speed_km_per_s": 4.5, "lifetime_ps": 5.8, "percent_of_heat": 0.9}, {"branch": 3, "at": "q = (2/21, 0, 0)", "equivalent_wavevectors": 4, "frequency_cm-1": 47, "speed_km_per_s": 4.5, "lifetime_ps": 21, "percent_of_heat": 0.9}], "heat_capacity_weighted_anharmonic_linewidth_percent_of_frequency": 4.2, "cubic_forces_at_classical_thermal_displacements_percent_of_harmonic": 16, "four_phonon_percent_of_heat_carrying_phonons_scattering": 11, "tunnelling_percent_of_conductivity": 8}, "ground_state": {"method": "r²SCAN", "program": "dft", "energy_above_hull_meV_per_atom": 25, "magnetic_order": "none"}, "notes_on_the_results": {"notes": ["The conductivity would be 13% higher without four-phonon scattering, and 1% lower in the relaxation-time approximation.", "Our own correction for the longest sound waves, which phono3py's mesh samples poorly, gives 6% of the conductivity.", "At 300 K its phonons are strongly damped. Heat then also shifts their frequencies, which is left out, and can change the value by a third or more.", "A separate calculation of its harmonic spectrum, by frozen waves, found no imaginary mode at its own wavevectors."]}, "run_times": {"this_property": ["Drawing of randomly displaced supercells: 1 s on 4 vCPUs (Intel Xeon).", "r²SCAN single point, 88 runs: from 24 s (20 atoms, 48 k-points) to 2.8 min (32 atoms, 80 k-points) on 16 vCPUs, summing to 84 min.", "r²SCAN single point, 12 runs (16 atoms): from 48 s to 1.9 min (both of those: 48 k-points) on 4 vCPUs (Intel Xeon), summing to 16 min.", "phono3py and FourPhonon, phonon Boltzmann transport with three-phonon scattering and randomly sampled four-phonon processes, after a fit of force constants to given forces (4 atoms, 3,969 three-phonon q-points): 2.7 min on 16 vCPUs (AMD EPYC).", "Together these used 24 vCPU-hours."]}}